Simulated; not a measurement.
{"formula": "LaIrZnGe2", "space_group": "I-4m2", "property": "relaxed structure and formation energy", "method": {"name": "r²SCAN", "program": "dft", "known_error": "On alloys and other crystals with few anions or none in our tests, it missed measured formation enthalpies by 0.05 eV per atom and volumes by 1.5% on average. Its competing phases and elements may have used any of our builds. Put on one zero, their energies agreed within 0.13 meV per atom in nine of ten, but about one magnetic run in fifty ended in another state."}, "notes": ["A learned potential took the relaxation's first steps, and DFT finished it. No distortion of lower symmetry was looked for, except any that an order of spins or orbitals brings, so the crystal may be unstable against one.", "The values with spin–orbit coupling rest on a further run, with no atom moved. All the others leave it out.", "The hull is built from a list of measured and predicted phases of these elements, in the same method. Most of those were relaxed by a learned potential and then loosely by DFT, which in a few left the potential's cell as it was.", "In our tests the cohesive energies of 22 transition metals missed by 0.4 eV per atom on average, and a compound carries its elements' errors in proportion.", "The states at the Fermi level are averaged over about 0.1 eV.", "The formation energy is relative to double hcp La, fcc Ir, hcp Zn and diamond Ge."], "structure": {"cell": {"a": 4.197, "c": 10.77}, "sites": [["La", "2a", 0, 0, 0], ["Ir", "2c", 0, 0.5, 0.25], ["Zn", "2d", 0, 0.5, 0.75], ["Ge", "4e", 0, 0, 0.3785]], "relaxed_in": "r²SCAN", "before_relaxation": {"source": "a calculated one from the Alexandria database", "space_group": "I-4m2", "cell": {"a": 4.215, "c": 10.865}, "sites": [["La", "2a", 0, 0, 0], ["Ir", "2c", 0, 0.5, 0.25], ["Zn", "2d", 0, 0.5, 0.75], ["Ge", "4e", 0, 0, 0.38]]}}, "values": {"formation_energy_eV_per_atom": -0.65, "energy_above_hull_meV_per_atom": 102, "cohesive_energy_eV_per_atom": 4.71, "band_gap_eV": 0.0, "states_at_fermi_level_per_eV_per_atom": 0.47, "unenhanced_sommerfeld_coefficient_mJ_per_K2_per_mol_of_atoms": 1.12, "density_g_per_cm3": 9.48, "volume_Å3_per_atom": 18.97, "magnetic_order": "none", "formation_energy_with_spin_orbit_eV_per_atom": -0.647, "band_gap_with_spin_orbit_eV": 0.0, "states_at_fermi_level_with_spin_orbit_per_eV_per_atom": 0.55, "dimensions_of_bonding": 3, "is_polar": false, "nearest_neighbours_Å": {"Ir–Ge": 2.51, "Zn–Ge": 2.51, "La–Ge": 3.24}, "neighbours": {"La": "8 Ge at 3.24 Å, 4 Ir at 3.41 Å and 4 Zn at 3.41 Å", "Ir": "4 Ge at 2.51 Å, 4 Zn at 2.97 Å and 4 La at 3.41 Å", "Zn": "4 Ge at 2.51 Å, 4 Ir at 2.97 Å and 4 La at 3.41 Å", "Ge": "2 Ir at 2.51 Å, 2 Zn at 2.51 Å, 1 Ge at 2.62 Å and 4 La at 3.24 Å"}, "lowest_mixture_of_other_formulas": [{"formula": "LaIrGe2", "space_group": "Cmcm", "share_of_atoms": 0.67, "formation_energy_eV_per_atom": -0.896, "structure_is_by_analogy": true}, {"formula": "LaZn13", "space_group": "Fm-3c", "share_of_atoms": 0.151, "formation_energy_eV_per_atom": -0.249, "structure_is_from": "the Materials Project"}, {"formula": "LaIrGe3", "space_group": "I4mm", "share_of_atoms": 0.108, "formation_energy_eV_per_atom": -0.774, "structure_is_from": "the Materials Project"}, {"formula": "Ir2Zn11", "space_group": "I-43m", "share_of_atoms": 0.07, "formation_energy_eV_per_atom": -0.225, "structure_is_from": "the Materials Project"}], "energy_above_that_mixture_meV_per_atom": 88}, "notes_on_the_results": {"notes": ["The crystal lies 102 meV per atom above another structure of this formula, one from our own calculations in space group P4/nmm. That structure has a formation energy of −0.752 eV per atom and 19.5 Å³ per atom, and is listed with 10 atoms in its primitive cell. On its own mesh of k-points, that structure's gap is zero in r²SCAN.", "No lower state came from starting with parallel or opposed spins. The first, coarse run had moments, which died in the relaxation."]}, "run_times": {"relaxation_and_ground_state": ["The learned potential PET-MAD, first guess at the structure, which DFT may not use (5 atoms): 12 s on 4 vCPUs (AMD EPYC).", "r²SCAN single point, 10 runs: from 7 s (5 atoms, 392 k-points, light settings) to 18 s (10 atoms, 200 k-points, spin-polarised, light settings) on 4 vCPUs (AMD EPYC), summing to 1.8 min.", "r²SCAN single point (10 atoms, 288 k-points, spin-polarised, light settings): 14 s on 16 vCPUs (AMD EPYC).", "r²SCAN relaxation, 2 runs (5 atoms, 400 k-points, spin-polarised, 5 steps): 24 to 27 s each on 4 vCPUs (AMD EPYC).", "r²SCAN single point with band energies (5 atoms, 512 k-points, bands at 187 k-points): 19 s on 4 vCPUs (AMD EPYC).", "r²SCAN single point with density of states (5 atoms, 243 k-points, 1,944-point k-mesh for the density of states): 16 s on 4 vCPUs (AMD EPYC).", "r²SCAN+SOC single point with density of states (5 atoms, 243 k-points, 1,944-point k-mesh for the density of states): 23 s on 16 vCPUs (AMD EPYC).", "Together these used 24 vCPU-minutes."]}}